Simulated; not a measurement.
{"formula": "LuVF7", "space_group": "P2_1/m", "property": "relaxed structure and formation energy", "method": {"name": "r²SCAN+U (U = 1 eV on V)", "program": "dft", "known_error": "On oxides and halides with a U in our tests, it missed measured formation enthalpies by 0.03 eV per atom and volumes by 1% on average. Its competing phases and elements may have used any of our builds. Put on one zero, their energies agreed within 0.13 meV per atom in nine of ten, but about one magnetic run in fifty ended in another state."}, "notes": ["A learned potential took the relaxation's first steps, and DFT finished it. No distortion of lower symmetry was looked for, except any that an order of spins or orbitals brings, so the crystal may be unstable against one.", "The hull is built from a list of measured and predicted phases of these elements, in the same method. Most of those were relaxed by a learned potential and then loosely by DFT, which in a few left the potential's cell as it was.", "The energies of the metals with a U, and of O₂, F₂ and Cl₂, each have a shift that is fitted to measured formation enthalpies.", "In our tests on fluorides of Cr and Co, the method favoured the metal's higher valence by about 0.2 eV per metal atom, which bears on the energy above the hull.", "A label such as F1 counts that element's sites, in the structure's order.", "The formation energy is relative to hcp Lu (ferromagnetic in r²SCAN, unlike the real metal; the moments lower that metal by about 25 meV per Lu atom), V's fitted energy and F₂'s fitted energy.", "Our list of phases has no other structure of this formula, so none was compared.", "Its gap is called direct or indirect in the zone of the magnetic cell, which is twice as large as the crystal's primitive cell and folds its bands.", "In our tests on five chlorides and bromides, the gap in r²SCAN with a U was up to 1.5 eV too narrow. We have tested no fluoride, whose gap may be several eV too narrow.", "r²SCAN+U can choose the wrong magnetic order, or give one to a crystal that really has none.", "A U can give moments to a compound with one d electron that really has none, as it does the metal SrVO₃, and VO₂, whose ions really pair."], "caution": "Some of these results are doubtful; see the notes after them.", "values": {"formation_energy_eV_per_atom": -3.634, "energy_above_hull_meV_per_atom": 0, "band_gap_eV": 1.65, "gap_is_direct": true, "least_direct_gap_eV": 1.65, "density_g_per_cm3": 4.81, "volume_Å3_per_atom": 13.75, "magnetic_order": "antiferromagnetic", "kind_of_order_is_decided_in_this_method": true, "net_moment_μB_per_formula_unit": 0.0, "dimensions_of_bonding": 3, "is_polar": false, "nearest_neighbours_Å": {"V–F": 1.75, "Lu–F": 2.12}, "neighbours": {"Lu": "7 F at 2.12 to 2.29 Å [1 more F at 2.92 Å]", "V": "6 F (1 at 1.75, 1 at 1.82 and 4 at 1.88 Å) [VF₆ octahedron]", "F1": "2 Lu at 2.12 Å (180° apart)", "F2, F4 and F5": "1 V at 1.82 to 1.88 Å and 1 Lu at 2.18 to 2.29 Å", "F3": "1 V at 1.75 Å"}, "shortest_distances_of_other_pairs_Å": {"Lu–V": 3.99}, "lowest_mixture_of_other_formulas": [{"formula": "VF4", "space_group": "P2_1/c", "share_of_atoms": 0.556, "formation_energy_eV_per_atom": -2.985}, {"formula": "LuF3", "space_group": "Pnma", "share_of_atoms": 0.444, "formation_energy_eV_per_atom": -4.408, "structure_is_by_analogy": true}], "energy_above_that_mixture_meV_per_atom": -17}, "structure": {"cell": {"a": 5.778, "b": 5.475, "c": 8.158, "beta": 106.44}, "sites": [["Lu", "2e", 0.1292, 0.25, 0.204], ["V", "2e", 0.337, 0.25, 0.7273], ["F", "2a", 0, 0, 0], ["F", "2e", 0.2751, 0.25, 0.4955], ["F", "2e", 0.397, 0.25, 0.9499], ["F", "4f", 0.1022, 0.0052, 0.7049], ["F", "4f", 0.4277, 0.509, 0.262]], "relaxed_in": "r²SCAN+U (U = 1 eV on V)", "before_relaxation": {"source": "a guess, made by putting other elements into another crystal's structure, and relaxing or resizing it with learned potentials", "space_group": "P2_1/m", "cell": {"a": 5.812, "b": 5.381, "c": 8.307, "beta": 109.9}, "sites": [["Lu", "2e", 0.108, 0.25, 0.2062], ["V", "2e", 0.3609, 0.25, 0.7316], ["F", "2a", 0, 0, 0], ["F", "2e", 0.2501, 0.25, 0.4966], ["F", "2e", 0.4652, 0.25, 0.9554], ["F", "4f", 0.127, 0.0031, 0.722], ["F", "4f", 0.411, 0.5041, 0.2739]]}}, "notes_on_the_results": {"notes": ["The lowest orders that were compared lie within 1 meV per magnetic atom of each other, so in this method the crystal would order only below about 10 K, if at all, unless other pairs of spins couple more strongly.", "Through its 7 F, Lu shares corners with 2 Lu and 5 V. Through its 6 F, V shares corners with 5 Lu.", "Occupations of the d shells' natural orbitals, out of 1 for each spin, with U = 1 eV on V: V, majority 0.98, 0.31, 0.24, 0.20 × 2 and minority 0.27, 0.24, 0.17 × 2, 0.11.", "The electrons with a U may settle in several states, and this is the lowest that a search found in this cell."]}, "run_times": {"relaxation_and_ground_state": ["The learned potential PET-OMat, first guess at the structure, which DFT may not use (18 atoms): 13 s on 4 vCPUs (AMD EPYC).", "r²SCAN+U single point, 13 runs: from 9 s (18 atoms, 24 k-points, light settings) to 40 s (36 atoms, 12 k-points, spin-polarised, light settings) on 4 vCPUs (Intel Xeon), summing to 5.5 min.", "r²SCAN+U single point, 7 runs (spin-polarised): from 9 s (36 atoms, 12 k-points, light settings) to 58 s (36 atoms, 105 k-points) on 16 vCPUs (Intel Xeon), summing to 3.2 min.", "r²SCAN+U search for the lowest filling of the orbitals (18 atoms, 12 k-points, spin-polarised, light settings): 79 s on 4 vCPUs (Intel Xeon).", "r²SCAN+U search for the lowest filling of the orbitals (36 atoms, 9 k-points, spin-polarised, light settings): 25 s on 16 vCPUs (Intel Xeon).", "r²SCAN+U relaxation (18 atoms, 36 k-points, spin-polarised, 11 steps): 37 s on 16 vCPUs (Intel Xeon).", "r²SCAN+U single point with band energies, 2 runs (36 atoms, 105 k-points, spin-polarised): 92 s (bands at 68 k-points) and 2.6 min (bands at 117 k-points) on 16 vCPUs (Intel Xeon).", "Together these used 2.7 vCPU-hours."]}}